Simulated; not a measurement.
{"formula": "Li6Nb2O7", "space_group": "P-1", "property": "Seebeck coefficient against doping and temperature", "of": {"carriers": "electrons"}, "method": {"name": "Boltzmann equation at a constant relaxation time, on HSE06's bands with spin–orbit coupling, as our own script fitted them to its levels and r²SCAN's", "program": "The DFT code and BoltzTraP2 26.3.1", "known_error": "In our tests on 16 doped crystals with gaps under 1 eV in r²SCAN, it missed 66 measured coefficients by 20 μV/K in the median, and nine in ten by under 70."}, "notes": ["BoltzTraP2 interpolated the bands from 673 k-points that symmetry leaves distinct, and misses further points near the edges by about 1 meV.", "Each mass is that of one parabolic band with as many electrons and the same conductivity or Seebeck coefficient. Those are of the electrons alone, and count the undoped crystal's own among them.", "The values without an axis are for grains of all orientations side by side. In so low a symmetry the axes are the conductivity's principal ones, which are found anew at each doping and temperature.", "While one sign of carrier conducts, the coefficient depends on how the relaxation time changes with energy, and not on its length. The second set of values has scattering in proportion to the density of states, which in doped crystals missed measurements by more, nearly always falling short, and sometimes had the wrong sign.", "The highest power factor is sought among the dopings of 10¹⁷ to 10²¹ per cm³ that give the coefficient the carriers' own sign, and leave the Fermi level within 0.5 eV of the gap.", "Doping only moves the Fermi level in the static crystal's bands, which is crude at 10²¹ per cm³. Phonon drag and polarons are left out, and whether the crystal can be so doped or so heated isn't calculated."], "caution": "Some of these results are doubtful; see the notes after them.", "values": {"net_doping_per_cm3": [1e+18, 1e+19, 1e+20, 1e+21], "seebeck_coefficient_microvolt_per_K": {"300 K": [-494, -299, -126, -43], "600 K": [-592, -395, -208, -83], "900 K": [-637, -460, -268, -116]}, "seebeck_coefficient_with_scattering_by_density_of_states_microvolt_per_K": {"300 K": [-438, -245, -84, 16], "600 K": [-528, -331, -145, -1], "900 K": [-577, -384, -191, -28]}, "seebeck_coefficient_by_axis_microvolt_per_K": {"best conducting": {"300 K": [-496, -300, -127, -41], "600 K": [-593, -396, -208, -82], "900 K": [-643, -459, -267, -117]}, "second": {"300 K": [-492, -297, -124, -56], "600 K": [-595, -398, -213, -103], "900 K": [-628, -474, -284, -133]}, "third": {"300 K": [-495, -299, -126, -29], "600 K": [-589, -392, -203, -55], "900 K": [-633, -445, -251, -82]}}, "conductivity_over_relaxation_time_1e18_per_ohm_m_s": {"300 K": [0.028, 0.28, 2.6, 19], "600 K": [0.025, 0.25, 2.4, 17], "900 K": [0.022, 0.21, 2.0, 15]}, "conductivity_over_relaxation_time_by_axis_1e18_per_ohm_m_s": {"best conducting": {"300 K": [0.041, 0.41, 3.9, 28], "600 K": [0.037, 0.37, 3.5, 26], "900 K": [0.032, 0.31, 3.0, 23]}, "second": {"300 K": [0.023, 0.23, 2.1, 16], "600 K": [0.02, 0.2, 1.9, 16], "900 K": [0.019, 0.18, 1.7, 14]}, "third": {"300 K": [0.019, 0.19, 1.8, 12], "600 K": [0.017, 0.17, 1.6, 10], "900 K": [0.014, 0.14, 1.3, 8.6]}}, "undoped_seebeck_coefficient_microvolt_per_K": {"900 K": 58}, "undoped_seebeck_coefficient_with_scattering_by_density_of_states_microvolt_per_K": {"900 K": -463}, "undoped_seebeck_coefficient_by_axis_microvolt_per_K": {"best conducting": {"900 K": 445}, "second": {"900 K": -789}, "third": {"900 K": -505}}, "undoped_conductivity_over_relaxation_time_1e18_per_ohm_m_s": {"900 K": 0.0045}, "undoped_conductivity_over_relaxation_time_by_axis_1e18_per_ohm_m_s": {"best conducting": {"900 K": 0.0089}, "second": {"900 K": 0.0028}, "third": {"900 K": 0.0019}}, "undoped_carriers_of_each_sign_per_cm3": {"900 K": 1.1e+17}, "fermi_level_above_the_conduction_band_bottom_eV": {"300 K": [-0.08, -0.02, 0.07, 0.28], "600 K": [-0.23, -0.11, 0.03, 0.26], "900 K": [-0.4, -0.22, -0.03, 0.22]}, "conductivity_mass_in_electron_masses": {"300 K": [1.0, 1.0, 1.1, 1.5], "600 K": [1.1, 1.1, 1.2, 1.6], "900 K": [1.3, 1.3, 1.4, 1.8]}, "seebeck_mass_in_electron_masses": {"300 K": [1.0, 1.0, 1.0, 1.4], "600 K": [1.1, 1.1, 1.1, 1.4], "900 K": [1.2, 1.2, 1.2, 1.4]}, "highest_power_factor_over_relaxation_time_1e10_W_per_m_K2_s": {"300 K": 4.2, "600 K": 12, "900 K": 21}, "doping_at_that_power_factor_per_cm3": {"300 K": 9e+19, "600 K": 4e+20, "900 K": 6e+20}, "seebeck_coefficient_at_that_power_factor_microvolt_per_K": {"300 K": -134, "600 K": -118, "900 K": -140}, "gap_of_these_bands_eV": 1.28}, "structure": {"cell": {"a": 5.154, "b": 5.253, "c": 5.937, "alpha": 85.35, "beta": 70.21, "gamma": 76.77}, "sites": [["Li", "2i", 0.2507, 0.5789, 0.4518], ["Li", "2i", 0.2565, 0.1155, 0.1548], ["Li", "2i", 0.3135, 0.1348, 0.688], ["Nb", "2i", 0.2732, 0.6286, 0.9397], ["O", "1a", 0, 0, 0], ["O", "2i", 0.0015, 0.4837, 0.2298], ["O", "2i", 0.4698, 0.7561, 0.1458], ["O", "2i", 0.4877, 0.7522, 0.6389]], "relaxed_in": "r²SCAN", "starting_structure": "a calculated one from the Open Quantum Materials Database"}, "ground_state": {"method": "r²SCAN", "program": "dft", "energy_above_hull_meV_per_atom": 66, "magnetic_order": "none"}, "notes_on_the_results": {"notes": ["The bands are r²SCAN's, corrected by a fit to HSE06's own levels at 53 k-points. Near the edges the fit misses a point that is left out of it by about 1 meV, on average.", "The bands have a gap of 1.28 eV, against a gap of 0.43 eV in r²SCAN with spin–orbit coupling.", "Within 0.3 eV of their bottom, the conduction bands have minima at the zone-boundary point k = (0.5, 0, 0) (one valley) and at the zone-boundary point k = (0, 0.5, 0) (one valley, 0.27 eV higher). Here k is in the reciprocal axes of the conventional cell. Valleys with a barrier of under 15 meV between them count as one.", "The undoped crystal's own electrons and holes change the coefficient by 10 μV/K or more up to 10¹⁸ per cm³ at 900 K, and the second set's often at heavier doping and lower temperature too. Those values hang on the gap, and on giving electrons and holes the same relaxation time.", "The undoped values hang on the gap, and the coefficient above all on the assumption that electrons and holes have the same relaxation time. At 900 K the two sets disagree even in its sign, so the bands alone don't settle it. At 300 and 600 K the gap is too wide for the sums to give them.", "The remaining notes are on the crystal's structure and ground state.", "In r²SCAN, a gap as narrow as this crystal's is often half the real one, or less."]}, "run_times": {"this_property": ["r²SCAN+SOC single point with band energies, 8 runs (15 atoms, 140 k-points): from 13 s (bands at 19 k-points) to 28 s (bands at 152 k-points) on 16 vCPUs (AMD EPYC), summing to 2.9 min.", "Gaussian-process model of a hybrid's correction to the bands, 3 runs: 1 to 2 s each on 4 vCPUs (AMD EPYC), summing to 5 s.", "HSE06+SOC single point with band energies, 2 runs (15 atoms, 36 k-points, light settings): 56 s (bands at 15 k-points) and 63 s (bands at 19 k-points) on 16 vCPUs (AMD EPYC).", "BoltzTraP2, band interpolation and Boltzmann transport (15 atoms, 3 bands, 673 irreducible k-points): 12 s on 4 vCPUs (AMD EPYC).", "BoltzTraP2, band interpolation and search for valleys (15 atoms, 3 bands, 673 irreducible k-points): 9 s on 4 vCPUs (AMD EPYC).", "Together these used 79 vCPU-minutes."]}}